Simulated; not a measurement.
{"material": "amorphous Ga₂₇Sb₁₀Ge₈Te₅₅", "family": "selector and phase-change alloys", "design": {"base": "Te", "second": "Ge", "second_percent": 8, "third": "Ga", "third_percent": 27, "fourth": "Sb", "fourth_percent": 10}, "nominal_atomic_percent": {"Ga": 27.0, "Ge": 8.0, "Sb": 10.0, "Te": 55.0}, "method": "One cell of this glass, which learned potentials quenched from the melt and DFT then relaxed. One cell's values scatter about the glass's. The melts were cooled under a load, which was chosen to bring six trial glasses near their measured densities. So fast a quench leaves more disorder than a real glass has, and the composition may really crystallise or unmix. VASP then calculated the cells in r²SCAN+rVV10 at one k-point, without spin. A cell counts as relaxed if no force is over 0.15 eV/Å. A learned potential proposes how the ions follow a strain or a field, and directions in which it slides are pinned. That can leave one cell's modulus a fifth too high. The moduli are Voigt's averages, an upper bound. Neighbours are counted within 0.4 Å of the sum of their covalent radii but not across four-membered rings, and their means are over the atoms. The mean bond length averages each kind of bond's median. The formation energy is from the elements' crystals and molecules, whose runs had their own cutoff and k-meshes, with no correction. The electrons' responses are plain r²SCAN's. The spectrum is of independent electrons on a finer mesh, with the empty bands raised by HSE06's shift. Tauc's line is fitted where α is 100,000 to 400,000 per cm. The index is at 1550 nm, from that spectrum alone. The index leaves out the defects' absorption, below the Tauc gap or under 0.25 eV in r²SCAN. A nearly gapless cell's index can be a fifth from the others'.", "check_against_measurements": {"summary": "Against measurements on chalcogenide films and glasses, this method's mean error, and its root-mean-square error in a change, were: density 3% low and 4% (32 cases, and 1 with no value); Young's modulus 14% low and 20% (32 cases); index 7% high and 11% (18 cases); dielectric constant κ 4% high and 24% (8 cases, and 2 with no value); Tauc gap 22% low and 29% (27 cases). Over amorphous materials of all sorts, they were 1% high and 2% for 50 bond lengths, and 1% high and 13% for 53 coordination numbers. Between like materials the Tauc gap did no better than predicting no change. There were too few cases to judge dielectric constant κ. No formation energy or thermal conductivity was compared.", "properties": {"density": {"bar": "met", "least_change_taken_as_resolved": "10%"}, "Young's modulus": {"bar": "missed, with an error in a change of 20%, against a bar of 13% and 44% for predicting no change", "least_change_taken_as_resolved": "22%"}, "refractive index": {"bar": "missed, with an error in a change of 11%, against a bar of 3.5% and 22% for predicting no change", "least_change_taken_as_resolved": "13%"}, "mean bond length": {"bar": "missed, with an error in a change of 2.7% among films, against a bar of 2% and 22% for predicting no change", "least_change_taken_as_resolved": "4%"}, "mean coordination number": {"bar": "missed, with an error in a change of 13% (15% among films), against a bar of 10% and 69% for predicting no change", "least_change_taken_as_resolved": "17%"}}, "failed": {"Tauc gap, between like materials": "an error in a change of 29%, against a bar of 9% and 24% for predicting no change"}}, "atoms_in_the_cell": {"Ga": 28, "Ge": 8, "Sb": 10, "Te": 56}, "density_g_per_cm3": 5.445, "youngs_modulus_gpa": 27.368, "mean_coordination": 3.039, "mean_bond_length_angstrom": 2.696, "formation_energy_ev_per_atom": -0.187, "static_dielectric_constant": 20.335, "refractive_index": 3.764, "tauc_gap_ev": 0.827, "bulk_modulus_gpa": 20.557, "shear_modulus_gpa": 10.706, "electronic_dielectric_constant": 11.98, "hse06_gap_between_levels_at_gamma_ev": 0.857, "failures": [], "structure_from_the_learned_potential": {"cubic_cell_side_angstrom": 14.884, "positions_angstrom": {"Ga": [[7.37, 13.104, 12.219], [2.037, 0.394, 1.919], [8.668, 12.06, 5.741], [8.334, 1.276, 5.39], [4.483, 12.781, 0.088], [11.685, 14.491, 5.15], [14.299, 2.14, 10.517], [9.445, 7.783, 1.965], [4.388, 3.31, 2.935], [11.809, 6.084, 6.768], [11.201, 11.612, 2.582], [7.926, 11.248, 0.048], [12.543, 4.995, 3.205], [5.883, 4.44, 9.397], [5.913, 6.425, 2.642], [7.311, 4.643, 0.169], [14.774, 7.463, 5.597], [11.172, 3.133, 12.218], [13.938, 7.718, 1.773], [3.361, 5.465, 6.146], [13.086, 13.956, 11.466], [14.462, 10.783, 9.765], [13.534, 3.739, 14.417], [2.968, 9.518, 7.806], [5.744, 11.136, 8.09], [13.623, 10.938, 14.191], [0.331, 5.021, 11.715], [2.133, 2.712, 8.718]], "Ge": [[9.779, 7.181, 9.638], [8.901, 3.991, 11.707], [10.447, 11.523, 10.852], [6.025, 7.827, 8.192], [4.803, 1.342, 4.354], [3.066, 12.535, 9.902], [10.152, 2.977, 5.239], [12.986, 14.331, 0.98]], "Sb": [[0.193, 0.542, 5.231], [2.636, 6.659, 14.655], [8.488, 6.658, 11.912], [4.569, 10.346, 13.715], [5.954, 0.144, 0.38], [13.83, 8.211, 9.635], [8.636, 8.128, 7.364], [0.87, 14.079, 11.982], [6.137, 0.556, 9.751], [6.93, 0.122, 3.255]], "Te": [[10.759, 14.275, 2.627], [1.302, 11.529, 7.863], [13.404, 8.367, 14.218], [0.701, 11.22, 12.198], [11.488, 5.263, 9.187], [5.749, 10.705, 1.403], [2.91, 14.338, 4.288], [12.325, 1.883, 6.362], [0.77, 8.689, 3.518], [14.475, 1.246, 2.517], [2.363, 9.346, 0.407], [0.811, 0.362, 9.102], [4.697, 13.53, 7.935], [6.088, 1.886, 6.566], [7.497, 8.194, 3.651], [4.96, 14.124, 12.091], [11.409, 8.842, 10.982], [9.604, 14.271, 6.752], [7.579, 10.496, 12.409], [0.023, 4.321, 9.19], [1.923, 13.213, 0.349], [9.601, 5.893, 0.194], [11.539, 2.105, 14.568], [11.75, 7.52, 3.312], [12.683, 5.373, 12.534], [10.57, 10.563, 4.87], [7.107, 2.852, 13.225], [13.801, 11.79, 1.864], [8.373, 10.897, 8.228], [8.687, 14.118, 10.279], [4.325, 10.04, 10.081], [13.749, 12.966, 5.416], [10.142, 10.058, 0.676], [1.798, 7.154, 7.528], [4.91, 9.662, 6.053], [3.431, 5.772, 3.488], [8.444, 13.815, 14.563], [8.174, 3.201, 9.318], [9.518, 5.524, 5.651], [0.65, 2.619, 12.894], [6.479, 12.479, 4.404], [6.978, 3.923, 2.706], [11.672, 12.548, 13.216], [10.818, 3.146, 2.765], [13.859, 4.944, 5.532], [3.341, 2.348, 0.779], [11.864, 1.287, 10.442], [5.838, 5.471, 6.923], [12.539, 12.519, 9.24], [5.592, 6.767, 14.866], [4.023, 2.925, 10.444], [14.636, 5.024, 1.578], [2.121, 6.857, 11.881], [12.777, 8.632, 7.018], [5.897, 6.581, 10.891], [2.398, 3.058, 6.185]]}}, "structure_relaxed_by_dft": {"cubic_cell_side_angstrom": 14.922, "positions_angstrom": {"Ga": [[7.362, 13.082, 12.243], [2.007, 0.499, 1.864], [8.69, 12.11, 5.724], [8.397, 1.319, 5.386], [4.429, 12.868, 14.874], [11.745, 14.527, 5.115], [14.366, 2.099, 10.514], [9.465, 7.803, 2.018], [4.404, 3.366, 2.937], [11.891, 6.095, 6.845], [11.252, 11.616, 2.628], [7.9, 11.244, 0.089], [12.611, 5.027, 3.229], [5.933, 4.495, 9.366], [5.917, 6.478, 2.661], [7.324, 4.635, 0.192], [14.831, 7.466, 5.635], [11.217, 3.112, 12.261], [13.975, 7.728, 1.731], [3.399, 5.479, 6.136], [13.214, 14.0, 11.592], [14.479, 10.749, 9.877], [13.584, 3.678, 14.469], [2.969, 9.519, 7.807], [5.696, 11.241, 8.028], [13.589, 10.933, 14.222], [0.388, 4.967, 11.791], [2.166, 2.723, 8.726]], "Ge": [[9.717, 7.232, 9.626], [8.939, 3.993, 11.732], [10.463, 11.697, 10.882], [5.936, 7.885, 8.164], [4.782, 1.383, 4.367], [2.991, 12.545, 9.91], [10.23, 3.019, 5.276], [13.105, 14.326, 0.983]], "Sb": [[0.258, 0.509, 5.253], [2.68, 6.666, 14.804], [8.535, 6.668, 11.945], [4.51, 10.353, 13.726], [5.966, 0.167, 0.418], [13.781, 8.186, 9.756], [8.573, 8.199, 7.36], [1.068, 13.97, 12.047], [6.125, 0.581, 9.741], [6.935, 0.17, 3.252]], "Te": [[10.837, 14.28, 2.589], [1.245, 11.478, 7.927], [13.386, 8.352, 14.202], [0.713, 11.131, 12.312], [11.437, 5.302, 9.248], [5.671, 10.751, 1.38], [2.944, 14.344, 4.153], [12.412, 1.862, 6.362], [0.772, 8.677, 3.535], [14.494, 1.271, 2.554], [2.354, 9.382, 0.481], [0.864, 0.411, 9.06], [4.564, 13.621, 7.944], [6.119, 1.865, 6.573], [7.506, 8.245, 3.677], [4.949, 14.094, 12.079], [11.341, 8.945, 10.965], [9.653, 14.317, 6.71], [7.586, 10.474, 12.473], [0.056, 4.33, 9.256], [1.807, 13.385, 0.233], [9.586, 5.928, 0.233], [11.592, 2.036, 14.61], [11.812, 7.566, 3.318], [12.76, 5.332, 12.595], [10.647, 10.617, 4.944], [7.176, 2.833, 13.275], [13.846, 11.726, 1.859], [8.322, 10.981, 8.211], [8.697, 14.155, 10.341], [4.363, 10.086, 10.046], [13.803, 12.993, 5.425], [10.136, 10.086, 0.726], [1.845, 7.133, 7.565], [4.83, 9.777, 5.996], [3.415, 5.824, 3.477], [8.408, 13.817, 14.619], [8.175, 3.157, 9.352], [9.609, 5.572, 5.693], [0.673, 2.524, 12.925], [6.551, 12.514, 4.283], [7.003, 3.98, 2.75], [11.699, 12.628, 13.31], [10.856, 3.193, 2.797], [13.925, 4.944, 5.568], [3.358, 2.431, 0.75], [11.924, 1.252, 10.496], [5.889, 5.494, 6.868], [12.636, 12.575, 9.351], [5.622, 6.799, 14.915], [4.071, 2.968, 10.44], [14.706, 5.03, 1.565], [2.128, 6.856, 12.034], [12.843, 8.637, 7.093], [5.943, 6.598, 10.92], [2.447, 3.067, 6.185]]}}, "run_times": ["melt and quench on a learned NEP in LAMMPS, and an anneal on PET-MAD-S 1.6, 6 runs (98 to 102 atoms): 776 to 855 s each on 4 vCPUs (AMD EPYC).", "r²SCAN+rVV10 relaxation in VASP, 6 runs (98 to 102 atoms): 441 to 1,586 s each on 16 vCPUs (AMD EPYC, Intel Xeon).", "r²SCAN response to a field in VASP, 4 runs (98 to 102 atoms): 1,695 to 4,295 s each on 16 vCPUs (AMD EPYC).", "r²SCAN+rVV10 force constants in VASP, 4 runs (98 to 102 atoms): 417 to 850 s each on 16 vCPUs (AMD EPYC, Intel Xeon).", "r²SCAN+rVV10 elastic constants in VASP, 6 runs (98 to 102 atoms): 720 to 964 s each on 16 vCPUs (AMD EPYC, Intel Xeon).", "HSE06 levels in VASP, 4 runs (98 to 102 atoms): 94 to 205 s each on 16 vCPUs (AMD EPYC, Intel Xeon).", "r²SCAN optical spectrum in VASP, 4 runs (98 to 102 atoms): 480 to 799 s each on 16 vCPUs (AMD EPYC)."]}